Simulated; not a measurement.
{"formula": "Zr2CoRh", "space_group": "P2_1/m", "property": "magnetic moments under pressure", "method": {"name": "r²SCAN, from cells of slightly less and more volume with the shape and atoms relaxed, at 0 K", "program": "dft", "known_error": "In our tests of r²SCAN on three strongly magnetic metals, the net moment's fall with pressure was within 12% of the measured one in two of them, but three times too small in YFe₂, and in 29 crystals whose d ln m/d ln V was 1 or more, another meta-GGA found no magnetic order in half, and typically differed by a factor of two in the rest."}, "notes": ["The remaining notes are on the crystal's structure and ground state.", "r²SCAN puts the magnetic metals Cr, Fe and Co too low in energy beside many of their compounds, so one that has been made can seem unstable, most of all where that element is among its competing phases.", "r²SCAN can give a metal moments that are too large, or that the real one lacks, and can choose the wrong order."], "structure": {"cell": {"a": 5.223, "b": 4.331, "c": 6.076, "beta": 91.88}, "sites": [["Zr", "2e", 0.1397, 0.25, 0.31], ["Zr", "2e", 0.3547, 0.25, 0.8333], ["Co", "2e", 0.8364, 0.25, 0.9552], ["Rh", "2e", 0.671, 0.25, 0.4533]], "relaxed_in": "r²SCAN", "starting_structure": "a calculated one from the Open Quantum Materials Database"}, "values": {"log_moment_slope_with_log_volume": 6.47, "hydrostatic_bulk_modulus_GPa": 143}, "ground_state": {"method": "r²SCAN", "program": "dft", "energy_above_hull_meV_per_atom": 69, "magnetic_order": "antiferromagnetic"}, "notes_on_the_results": {"notes": ["With 2% less and more volume (steps of 0.02 in ln V), and the shape and atoms relaxed, in the same magnetic order, the pressure changes by +2.98 and −2.73 GPa, which is a bulk modulus of 143 GPa. Each 1% of volume changes a by 0.24%, b by 0.26% and c by 0.50%, and the angles too.", "The integral of the spin density's size, which is 0.35 μB per atom, changes by −13.68% when squeezed and by +12.20% when stretched, so d ln m/d ln V is 6.47."]}, "run_times": {"this_property": ["r²SCAN relaxation in a fixed cell, 7 runs (16 atoms, 320 k-points, spin-polarised): from 47 s (1 step) to 92 s (4 steps) on 16 vCPUs (AMD EPYC), summing to 8.2 min."]}}